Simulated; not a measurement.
{"film": "amorphous In–Ge oxide (In:Ge = 5:1)", "defect": "one added H", "series": "Added H atoms in amorphous In–Ge oxide (In:Ge = 5:1), from site to site", "method": "Plane-wave PAW DFT in our DFT code, at the one k-point (¼, ¼, ¼) and at the film's own fixed lattice. r²SCAN found the structures, with the middle of a smooth cutoff at 330 eV in the searches and then at 540 eV. HSE06, DD-PBE0 and HISS are single points at those structures, at 510 eV. DD-PBE0 has 1/ε∞ = 0.26 of exact exchange, by the film's calculated ε∞, and HISS is a double range-separated hybrid. An even number of electrons was relaxed without spin, and then tested for a lower magnetic state in r²SCAN, but in the hybrids only at saddles with a narrow gap. \"HSE06, relaxed\" is no single point, but has each structure converged again in HSE06. At each charge DFT relaxed starting structures about the site, and for a full shell that stayed there a learned potential proposed more. The lowest form at the site was taken, which needn't be the lowest in the cell. Where hops were searched, it then settled, step by step, into any lower minimum that it reaches with its electrons kept, either over less than 0.2 eV or, if that minimum is no hop away, by a way no higher than its lowest hop. Values are for the settled form unless they say otherwise. H was searched throughout one sphere, of radius 3.5 Å about an O, so its forms lie at different places. At +1 it's a hydroxyl. At −1 it was searched as H⁻ on metal, and separately as a hydroxyl beside two electrons that metals trap within 4.2 Å of the H, and a level takes the lower of those in each method unless it says otherwise. That second search mostly began by drawing two metals together as the O between them made way, or by making room for a lone pair on any Sn, Sb or Ge. It had no learned potential, hops or settling, so how fast its form arises is unknown, and charge 0 wasn't started from it. A hop moves an O or H by over 1.5 Å to another site, or changes what an H is bonded to. It keeps any trapped electrons at every minimum and saddle on its way, and in r²SCAN has a barrier back of at least 0.15 eV. Its barrier is r²SCAN's highest saddle over the start, with no zero-point energy or correction for images. Where it has several, those within 0.1 eV of that one were tested too, and some lower ones, as where its prefactor is large. Its rate adds the waiting time over any of them that lengthens the wait by a quarter or more in some method. An untested one may still be the slowest. A rate is along that one way, and counts no time in any minimum but the start. A hop's end may fall further. A single hop may be undone, so these aren't the activation energies of diffusion. Climbing-image nudged elastic bands (NEBs) ran towards the likeliest neighbouring minima. A saddle was sought at each hump, and any that converged was relaxed down both sides, until saddles, or NEBs with no hump, joined the two ends, or a few rounds had run. The lowest hops found are given, with each sort of end in turn. Rates are from harmonic transition-state theory with quantum modes and no thermal expansion, times Skodje and Truhlar's tunnelling factor for a parabolic barrier. A prefactor is one saddle's rate divided by exp(−barrier/kT), so it includes the zero-point energy, which the barrier leaves out. Every method's rate has r²SCAN's prefactor, in which any other mode within 15 cm⁻¹ of zero counts as 15. The modes are the whole cell's, at the lower cutoff. Structures and charges are r²SCAN's. A metal counts as bonded to O and to H within 2.65 and 2.45 Å for In and 2.35 and 2.1 Å for Ge. A bond to O is broken or made if it passes that by 0.15 Å on both sides. Coordinates are in Å from the O, the vacant site, the H or the middle of two H.", "film's_making": "The film is modelled by 6 cubic and periodic cells of 155 atoms, with no surface and no hydrogen of their own. They're fully oxidised (In at +3, Ge at +4), so no cation dopes them, and they have no carriers. A learned potential cooled each from a melt, at 30 K/ps from 1,900 to 700 K, at no pressure. Its cations began mixed at random, and cells so small can't show whether they would separate. 1 more of this film's cells was dropped for beginning to crystallise. r²SCAN relaxed the cells to zero pressure, though a cube keeps a shear stress, mostly of 1 to 2 GPa, and aged them: it put a vacancy (neutral, and +2) or a proton at each O, or a hydride beside each metal atom, relaxed, undid that and relaxed again, and kept forms that were over 0.04 eV lower with no O–O or metal–metal bond. A wider search can still find lower ones. A sputtered or ALD film isn't made so, and its structure may differ.", "known_errors": "A random sample of defects was repeated, across some tens of amorphous oxides of In or Sn with various other cations. At the same structures, 55 r²SCAN barriers differed in VASP by 0.04 eV (root mean square; 5% of their mean). Against the RPA at the same structures, 227 barriers differed by 14% of their mean in r²SCAN, 8% in HSE06, 7% in DD-PBE0 and 18% in HISS (root mean squares). On average r²SCAN's were 7% lower, and HISS's 7% higher. The following tests are of the same methods in amorphous In–Ga–Zn oxides, and not in this film. At 34 sites r²SCAN's search was repeated with twice the effort and another seed. Of their 50 lowest barriers, 37 stayed within 0.05 eV. The rest moved by a median of 24%, and three several-fold, mostly as the defect began in another form. At the full cutoff and with opposite finite differences, 12 hops' r²SCAN prefactors moved by 0.08 of a decade (root mean square; 20%), but the harmonic approximation itself wasn't tested. Converged again in cells eight times as large, in r²SCAN at the lower cutoff, 61 barriers moved by 0.10 eV (root mean square; 12% of their mean), and most where the defect rearranges the film widely. Nine more had saddles whose filled level lay over r²SCAN's conduction edge or within 0.3 eV of it, and at least four of those ionised. Even with their electrons kept at the defect, the nine fell by 25% on average (17% in HSE06 at those structures), and two by over 75%. ", "lab_check": "Nothing that this method gives for defects in this film has been checked against measurements. Against six measured amorphous oxides with Sn or Mg, HSE06's gaps were on average 31% too narrow, and HISS's and DD-PBE0's 12 and 15% off (root mean squares). What follows is of the same method in oxides of In, Ga and Zn alone. We found no measurement of single hops in a film, or of H⁻'s, so only H⁺'s long-range diffusion was tested. For H⁺ in crystalline In₂O₃, HSE06's diffusivity at 450 °C was 6 times the measured one, within our bar of 30 times, but its activation energy was 44% (0.21 eV) too high, which misses our bar of 25%. In amorphous InGaZnO₄, HSE06's diffusivity (a geometric mean of eight cells) was off from four measured ones by a factor of 12 (from the logarithms' root mean square), within the bar of 30, being about 12 times too low at 100 °C and 19 times too high at 400. Its activation energy was 54% (0.44 eV) over the slope through those four, which misses the bar of 25%, and the other methods' were 46 to 68% over. The search was widened after the first comparison, in which HSE06 had a factor of 14 and 61%. The four are from one study, by way of a later paper's figure, of films rich in H whose ratio we took to be 1:1:1, and don't lie on one line: deuterium's slope up to 200 °C is 0.89 eV, and H's from 300 °C is 1.29. In crystalline ZnO, where we set no bar as measured slopes disagree, HSE06's diffusivity at 300 °C was about 85 times two measured ones, which traps may lower. Models of films' anneals and transistors' drift that were built on like calculations have missed their tests against measurements.", "cell": {"atoms": "In50 Ge10 O95", "side_Å": 12.7, "film's_density_g/cm³": 6.45}, "site": "cell 6, site 130, an O that was chosen at random, apart from its cell's others", "charges": [{"charge": "+1", "start": {"hydrogen_is": "a hydroxyl", "hydrogen": [{"nearest_O_Å": 1.011, "next_O_Å": 1.53, "between_those_O_Å": 2.52, "nearest_O's_metals": "In at 2.17 Å (5 O), In at 2.29 Å (6 O), In at 2.30 Å (6 O)", "Bader_charge_e": 0.62}]}, "search": "30 relaxations at neighbouring places, 56 NEBs and 67 saddles", "hops": [{"hop": "the proton moves to another O", "saddles_on_the_way": 2, "at_the_highest": "H turns on its O", "H_moves_Å": [2.5], "film's_change": {"furthest_move": "O by 0.75 Å", "move_over_0.5_Å": "1 O", "bonds_broken": "2 In–O", "bonds_made": "3 In–O and 1 Ge–O"}, "saddle": {"its_unstable_mode_moves_most": "H", "hydrogen": [{"nearest_O_Å": 0.968, "next_O_Å": 2.08, "between_those_O_Å": 2.75, "nearest_O's_metals": "Ge at 1.80 Å (5 O), In at 2.17 Å (6 O)", "Bader_charge_e": 0.61}], "atoms_within_3.5_Å_of_the_moving_H_xyz": "H 0.00 0.00 0.00; O -0.56 0.14 -0.78; O 1.87 -0.91 -0.03; O 0.09 -0.31 2.21; Ge -0.51 1.84 -1.37; In 0.47 -2.16 1.13; O -1.13 -2.53 -0.11; O -1.15 2.52 0.31; In -0.32 1.75 2.25; In -0.95 -1.19 -2.45; O -2.91 0.12 0.64; O 1.13 2.45 -1.33; O 1.65 2.36 1.29; Ge 2.27 -1.38 -1.72; O -0.36 0.90 -3.15; O 0.93 -2.28 -2.35", "imaginary_wavenumber_cm⁻¹": 518}, "end": {"hydrogen_is": "a hydroxyl", "hydrogen": [{"nearest_O_Å": 0.999, "next_O_Å": 1.6, "between_those_O_Å": 2.56, "nearest_O's_metals": "Ge at 1.82 Å (5 O), In at 2.22 Å (7 O)", "Bader_charge_e": 0.63}]}, "end_over_the_start_eV": {"r²SCAN": 0.58, "HSE06": 0.74, "DD-PBE0": 0.75, "HISS": 0.94, "HSE06, relaxed": 0.66}, "barrier_eV": {"r²SCAN": 0.76, "HSE06": 0.89, "DD-PBE0": 0.9, "HISS": 1.01, "HSE06, relaxed": 0.87}, "barrier's_range_across_methods": {"eV": 0.24, "percent_of_their_mean": 28}, "zero-point_change_eV": -0.05, "rates": {"100 °C": {"prefactor_THz": 630.0, "log10_of_the_rate_per_second": {"r²SCAN": 4.5, "HSE06": 2.8, "DD-PBE0": 2.7, "HISS": 1.2, "HSE06, relaxed": 3.1}, "range_in_decades": 3.3, "H's_rate_over_D's": 1.3}, "250 °C": {"prefactor_THz": 600.0, "log10_of_the_rate_per_second": {"r²SCAN": 7.4, "HSE06": 6.2, "DD-PBE0": 6.1, "HISS": 5.0, "HSE06, relaxed": 6.4}, "range_in_decades": 2.4, "H's_rate_over_D's": 1.2}, "400 °C": {"prefactor_THz": 620.0, "log10_of_the_rate_per_second": {"r²SCAN": 9.1, "HSE06": 8.1, "DD-PBE0": 8.1, "HISS": 7.2, "HSE06, relaxed": 8.3}, "range_in_decades": 1.8, "H's_rate_over_D's": 1.2}}}, {"hop": "the proton moves to another O", "saddles_on_the_way": 4, "at_the_highest": "H turns on its O", "H_moves_Å": [3.1], "film's_change": {"furthest_move": "O by 0.27 Å"}, "saddle": {"its_unstable_mode_moves_most": "H", "hydrogen": [{"nearest_O_Å": 0.978, "next_O_Å": 2.08, "between_those_O_Å": 3.05, "nearest_O's_metals": "In at 2.18 Å (5 O), In at 2.36 Å (6 O), In at 2.41 Å (6 O)", "Bader_charge_e": 0.58}], "atoms_within_3.5_Å_of_the_moving_H_xyz": "H 0.00 0.00 0.00; O -0.14 0.15 0.96; O -0.07 -0.12 -2.08; In -0.60 2.29 -0.05; O 2.42 0.09 -0.08; In -0.12 -1.99 1.39; O -1.81 -2.20 0.09; In 1.99 -1.10 -1.76; O 1.67 -2.41 0.45; O -2.41 1.58 -0.81; O 1.03 2.48 -1.33; In -1.41 -1.78 -1.98; Ge 2.40 1.80 -0.36; O 1.67 2.57 1.14; In -1.20 0.79 2.96; O -1.62 2.50 1.76; O 0.74 -2.82 -1.89", "imaginary_wavenumber_cm⁻¹": 333}, "end": {"hydrogen_is": "a hydroxyl", "hydrogen": [{"nearest_O_Å": 0.986, "next_O_Å": 1.85, "between_those_O_Å": 2.67, "nearest_O's_metals": "In at 2.08 Å (5 O), In at 2.24 Å (6 O), In at 2.50 Å (6 O)", "Bader_charge_e": 0.59}]}, "end_over_the_start_eV": {"r²SCAN": 0.39, "HSE06": 0.38, "DD-PBE0": 0.38, "HISS": 0.38, "HSE06, relaxed": 0.38}, "barrier_eV": {"r²SCAN": 0.81, "HSE06": 0.92, "DD-PBE0": 0.93, "HISS": 1.02, "HSE06, relaxed": 0.92}, "barrier's_range_across_methods": {"eV": 0.21, "percent_of_their_mean": 22}, "zero-point_change_eV": -0.07, "other_saddles_that_slow_it": [{"over_r²SCAN's_highest_eV": {"r²SCAN": -0.24, "HSE06": -0.33, "DD-PBE0": -0.33, "HISS": -0.37}, "imaginary_wavenumber_cm⁻¹": 882, "zero-point_change_eV": -0.1, "prefactor_THz": {"100 °C": 86.0, "250 °C": 33.0, "400 °C": 21.0}}], "rates": {"100 °C": {"prefactor_THz": 870.0, "log10_of_the_rate_per_second": {"r²SCAN": 3.9, "HSE06": 2.5, "DD-PBE0": 2.4, "HISS": 1.1, "HSE06, relaxed": 2.6}, "range_in_decades": 2.8, "H's_rate_over_D's": 1.3}, "250 °C": {"prefactor_THz": 780.0, "log10_of_the_rate_per_second": {"r²SCAN": 7.0, "HSE06": 6.0, "DD-PBE0": 5.9, "HISS": 5.1, "HSE06, relaxed": 6.1}, "range_in_decades": 1.9, "H's_rate_over_D's": 1.4}, "400 °C": {"prefactor_THz": 780.0, "log10_of_the_rate_per_second": {"r²SCAN": 8.6, "HSE06": 7.9, "DD-PBE0": 7.9, "HISS": 7.2, "HSE06, relaxed": 8.0}, "range_in_decades": 1.4, "H's_rate_over_D's": 1.5}}, "notes": ["Its rates, and H's over D's (in r²SCAN), count the other saddle given too, while the barrier and the prefactor beside them are those of r²SCAN's highest alone. A height over it is from single points at both saddles, as the search left them, with spin tested only at a narrow gap. Relaxed HSE06 takes HSE06's."]}, {"hop": "the proton moves to another O", "saddles_on_the_way": 3, "H_moves_Å": [3.3], "film's_change": {"furthest_move": "O by 0.85 Å", "move_over_0.5_Å": "2 O and 1 In", "bonds_broken": "3 In–O", "bonds_made": "7 In–O and 1 Ge–O"}, "saddle": {"its_unstable_mode_moves_most": "H", "hydrogen": [{"nearest_O_Å": 1.239, "next_O_Å": 1.26, "between_those_O_Å": 2.43, "nearest_O's_metals": "In at 2.18 Å (6 O), In at 2.22 Å (6 O), In at 2.24 Å (6 O)", "Bader_charge_e": 0.6}], "atoms_within_3.5_Å_of_the_moving_H_xyz": "H 0.00 0.00 0.00; O -0.69 0.72 -0.74; O 0.95 -0.19 0.80; In 1.01 1.95 -0.03; O -1.67 -0.38 1.95; O -0.42 -2.60 -0.10; In -2.14 1.35 0.76; O -0.23 2.14 1.67; In 1.30 -2.26 1.12; In 0.23 0.33 2.81; O 1.42 -0.60 -2.43; In 0.06 -2.21 -2.16; In -1.52 0.59 -2.82; In -1.92 -2.33 1.48; O -1.87 -1.38 -2.53", "imaginary_wavenumber_cm⁻¹": 1235}, "end": {"hydrogen_is": "a hydroxyl", "hydrogen": [{"nearest_O_Å": 0.974, "next_O_Å": 2.34, "between_those_O_Å": 3.31, "nearest_O's_metals": "In at 2.24 Å (6 O), In at 2.25 Å (6 O), In at 2.31 Å (6 O)", "Bader_charge_e": 0.59}]}, "end_over_the_start_eV": {"r²SCAN": 0.26, "HSE06": 0.5, "DD-PBE0": 0.52, "HISS": 0.78, "HSE06, relaxed": 0.46}, "barrier_eV": {"r²SCAN": 0.88, "HSE06": 1.13, "DD-PBE0": 1.16, "HISS": 1.5, "HSE06, relaxed": 1.09}, "barrier's_range_across_methods": {"eV": 0.62, "percent_of_their_mean": 54}, "zero-point_change_eV": -0.19, "other_saddles_that_slow_it": [{"over_r²SCAN's_highest_eV": {"r²SCAN": -0.06, "HSE06": -0.21, "DD-PBE0": -0.23, "HISS": -0.47}, "imaginary_wavenumber_cm⁻¹": 333, "zero-point_change_eV": -0.07, "prefactor_THz": {"100 °C": 870.0, "250 °C": 780.0, "400 °C": 780.0}}], "rates": {"100 °C": {"prefactor_THz": 200000.0, "log10_of_the_rate_per_second": {"r²SCAN": 3.9, "HSE06": 1.9, "DD-PBE0": 1.6, "HISS": -2.9, "HSE06, relaxed": 2.5}, "range_in_decades": 6.8, "H's_rate_over_D's": 1.4}, "250 °C": {"prefactor_THz": 36000.0, "log10_of_the_rate_per_second": {"r²SCAN": 7.0, "HSE06": 5.5, "DD-PBE0": 5.3, "HISS": 2.1, "HSE06, relaxed": 5.9}, "range_in_decades": 4.9, "H's_rate_over_D's": 1.4}, "400 °C": {"prefactor_THz": 17000.0, "log10_of_the_rate_per_second": {"r²SCAN": 8.7, "HSE06": 7.5, "DD-PBE0": 7.4, "HISS": 5.0, "HSE06, relaxed": 7.9}, "range_in_decades": 3.7, "H's_rate_over_D's": 1.4}}, "notes": ["Its prefactor is unusually large, as the modes are much softer at the saddle. The harmonic rate may be too high.", "Its rates, and H's over D's (in r²SCAN), count the other saddle given too, while the barrier and the prefactor beside them are those of r²SCAN's highest alone. A height over it is from single points at both saddles, as the search left them, with spin tested only at a narrow gap. Relaxed HSE06 takes HSE06's."]}], "notes": ["It also shifts to and from a neighbouring place, over less than 0.2 eV and with too low a barrier back to count as a hop."]}, {"charge": "−1", "start": {"hydrogen_is": "H on metal", "hydrogen": [{"nearest_O_Å": 2.363, "its_metals": "Ge at 1.61 Å (4 O), In at 2.07 Å (5 O)", "Bader_charge_e": -0.44}]}, "search": "22 relaxations at neighbouring places, 19 NEBs and 23 saddles", "ionising": "It can give electrons to the conduction band, as it becomes a hydroxyl. In r²SCAN the lowest such way found has its top 0.95 eV over the start. That is only an upper bound, and has no rate, since the band lies well over its true edge at this k-point.", "hops": [{"hop": "H moves among the metals", "saddles_on_the_way": 1, "H_moves_Å": [3.14], "film's_change": {"furthest_move": "O by 1.11 Å", "move_over_0.5_Å": "5 O, 1 Ge and 1 In", "bonds_broken": "3 In–O and 2 Ge–O", "bonds_made": "5 In–O"}, "saddle": {"its_unstable_mode_moves_most": "H", "hydrogen": [{"nearest_O_Å": 2.311, "its_metals": "In at 1.74 Å (5 O)", "Bader_charge_e": -0.34}], "atoms_within_3.5_Å_of_the_moving_H_xyz": "H 0.00 0.00 0.00; In 0.27 1.58 0.67; O -1.81 -1.37 0.42; Ge -2.07 -0.48 -1.04; O 1.39 1.15 -1.60; O -1.40 1.22 1.95; O -1.05 -0.65 -2.44; O 1.65 0.38 2.33; O -2.58 1.18 -0.78; In 2.94 -0.06 -0.95; In -1.64 -0.89 2.72; O 0.21 -2.09 2.73; In 0.72 0.10 -3.42", "imaginary_wavenumber_cm⁻¹": 91}, "end": {"hydrogen_is": "H on metal", "hydrogen": [{"nearest_O_Å": 2.319, "its_metals": "In at 1.82 Å (4 O), In at 2.07 Å (5 O)", "Bader_charge_e": -0.37}]}, "end_over_the_start_eV": {"r²SCAN": 0.46, "HSE06": 0.4, "DD-PBE0": 0.39, "HISS": 0.28, "HSE06, relaxed": 0.43}, "barrier_eV": {"r²SCAN": 0.65, "HSE06": 0.65, "DD-PBE0": 0.64, "HISS": 0.63}, "barrier's_range_across_methods": {"eV": 0.02, "percent_of_their_mean": 4}, "zero-point_change_eV": -0.05, "rates": {"100 °C": {"prefactor_THz": 35.0, "log10_of_the_rate_per_second": {"r²SCAN": 4.8, "HSE06": 4.8, "DD-PBE0": 4.9, "HISS": 5.1}, "range_in_decades": 0.3, "H's_rate_over_D's": 1.4}, "250 °C": {"prefactor_THz": 30.0, "log10_of_the_rate_per_second": {"r²SCAN": 7.2, "HSE06": 7.3, "DD-PBE0": 7.3, "HISS": 7.5}, "range_in_decades": 0.2, "H's_rate_over_D's": 1.3}, "400 °C": {"prefactor_THz": 28.0, "log10_of_the_rate_per_second": {"r²SCAN": 8.6, "HSE06": 8.6, "DD-PBE0": 8.7, "HISS": 8.8}, "range_in_decades": 0.2, "H's_rate_over_D's": 1.2}}, "notes": ["At the saddle, a run in relaxed HSE06 failed."]}, {"hop": "H moves among the metals", "saddles_on_the_way": 1, "H_moves_Å": [3.71], "film's_change": {"furthest_move": "O by 1.41 Å", "move_over_0.5_Å": "3 O and 1 Ge", "bonds_broken": "2 In–O and 1 Ge–O", "bonds_made": "2 In–O"}, "saddle": {"its_unstable_mode_moves_most": "H", "hydrogen": [{"nearest_O_Å": 2.331, "its_metals": "Ge at 1.56 Å (4 O)", "Bader_charge_e": -0.36}], "atoms_within_3.5_Å_of_the_moving_H_xyz": "H 0.00 0.00 0.00; Ge -1.01 1.19 -0.01; O -1.27 0.78 1.79; O -0.27 1.70 -1.59; O -0.71 -2.38 -1.08; O -2.58 0.58 -0.76; O 0.31 -2.18 1.68; In -1.66 -1.27 1.85; Ge 0.54 -2.85 0.06; O 2.04 -2.20 -0.57; O 2.05 2.60 -0.03; O -1.59 2.92 0.24; In 1.61 1.98 -2.33", "imaginary_wavenumber_cm⁻¹": 55}, "end": {"hydrogen_is": "H on metal", "hydrogen": [{"nearest_O_Å": 2.26, "its_metals": "Ge at 1.69 Å (4 O), In at 1.96 Å (4 O)", "Bader_charge_e": -0.44}]}, "end_over_the_start_eV": {"r²SCAN": 0.71, "HSE06": 0.75, "DD-PBE0": 0.75, "HISS": 0.78, "HSE06, relaxed": 0.78}, "barrier_eV": {"r²SCAN": 1.12, "HSE06": 1.17, "DD-PBE0": 1.17, "HISS": 1.23, "HSE06, relaxed": 1.16}, "barrier's_range_across_methods": {"eV": 0.11, "percent_of_their_mean": 10}, "zero-point_change_eV": -0.03, "rates": {"100 °C": {"prefactor_THz": 81.0, "log10_of_the_rate_per_second": {"r²SCAN": -1.2, "HSE06": -1.9, "DD-PBE0": -1.9, "HISS": -2.7, "HSE06, relaxed": -1.8}, "range_in_decades": 1.5, "H's_rate_over_D's": 1.1}, "250 °C": {"prefactor_THz": 80.0, "log10_of_the_rate_per_second": {"r²SCAN": 3.2, "HSE06": 2.6, "DD-PBE0": 2.6, "HISS": 2.1, "HSE06, relaxed": 2.7}, "range_in_decades": 1.1, "H's_rate_over_D's": 1.0}, "400 °C": {"prefactor_THz": 80.0, "log10_of_the_rate_per_second": {"r²SCAN": 5.6, "HSE06": 5.1, "DD-PBE0": 5.1, "HISS": 4.7, "HSE06, relaxed": 5.2}, "range_in_decades": 0.9, "H's_rate_over_D's": 1.0}}}, {"hop": "H moves among the metals", "saddles_on_the_way": 2, "H_moves_Å": [1.61], "film's_change": {"furthest_move": "O by 1.12 Å", "move_over_0.5_Å": "4 O, 1 In and 1 Ge", "bonds_broken": "4 In–O and 2 Ge–O", "bonds_made": "4 In–O"}, "saddle": {"its_unstable_mode_moves_most": "H", "hydrogen": [{"nearest_O_Å": 2.461, "its_metals": "In at 2.15 Å (5 O), In at 2.24 Å (4 O)", "Bader_charge_e": -0.46}], "atoms_within_3.5_Å_of_the_moving_H_xyz": "H 0.00 0.00 0.00; In -2.01 0.40 -0.65; In 1.48 -0.22 1.67; O -1.95 -1.28 0.77; O 1.03 1.83 1.33; In 1.79 1.73 -0.75; O 1.57 0.19 -2.10; O -0.14 2.45 -0.95; O 0.12 -2.59 -0.92; O -2.02 1.48 1.34; Ge -1.01 -2.72 0.40; O 2.57 -1.38 0.30; O 0.04 -0.97 2.90; O -1.67 -0.69 -2.64; In -1.95 -0.15 2.63; In 2.07 -1.93 -1.77; In -0.74 3.11 1.04", "imaginary_wavenumber_cm⁻¹": 342}, "end": {"hydrogen_is": "H on metal", "hydrogen": [{"nearest_O_Å": 2.459, "its_metals": "In at 1.71 Å (4 O)", "Bader_charge_e": -0.3}]}, "end_over_the_start_eV": {"r²SCAN": 0.35, "HSE06": 0.18, "DD-PBE0": 0.14, "HISS": -0.14, "HSE06, relaxed": 0.19}, "barrier_eV": {"r²SCAN": 1.17, "HSE06": 1.06, "DD-PBE0": 1.04, "HISS": 0.92, "HSE06, relaxed": 1.09}, "barrier's_range_across_methods": {"eV": 0.25, "percent_of_their_mean": 23}, "zero-point_change_eV": -0.05, "rates": {"100 °C": {"prefactor_THz": 24.0, "log10_of_the_rate_per_second": {"r²SCAN": -2.4, "HSE06": -1.0, "DD-PBE0": -0.7, "HISS": 0.9, "HSE06, relaxed": -1.3}, "range_in_decades": 3.3, "H's_rate_over_D's": 2.3}, "250 °C": {"prefactor_THz": 17.0, "log10_of_the_rate_per_second": {"r²SCAN": 1.9, "HSE06": 3.0, "DD-PBE0": 3.2, "HISS": 4.3, "HSE06, relaxed": 2.7}, "range_in_decades": 2.4, "H's_rate_over_D's": 1.8}, "400 °C": {"prefactor_THz": 14.0, "log10_of_the_rate_per_second": {"r²SCAN": 4.4, "HSE06": 5.2, "DD-PBE0": 5.3, "HISS": 6.2, "HSE06, relaxed": 5.0}, "range_in_decades": 1.9, "H's_rate_over_D's": 1.5}}}]}], "note_on_the_runs": "A run of rough relaxations has up to four, with the time of all and the steps of the longest.", "run_times": ["rough r²SCAN relaxations of a search, in our DFT code, 15 runs (156 atoms): 235 to 1,281 s each on 4 vCPUs (AMD EPYC, AMD EPYC 9755, Intel Xeon).", "rough r²SCAN bands, with their saddles and descents, in our DFT code, 75 runs (156 atoms): 200 to 6,031 s each on 4 vCPUs (AMD EPYC, AMD EPYC 9755, Intel Xeon).", "r²SCAN saddle search and single point, in our DFT code, 7 runs (156 atoms): 228 to 367 s each on 8 vCPUs (AMD EPYC 9755, Intel Xeon).", "single points in HSE06, DD-PBE0, HISS, with the search for lower states, in our DFT code, 12 runs (156 atoms): 36 to 60 s each on one H100.", "HSE06 saddle search and single point, in our DFT code, 5 runs (156 atoms): 27 to 59 s each on one H100.", "r²SCAN relaxation and single point, in our DFT code, 6 runs (156 atoms): 180 to 405 s each on 8 vCPUs (AMD EPYC 9755, Intel Xeon).", "HSE06 relaxation and single point, in our DFT code, 6 runs (156 atoms): 22 to 28 s each on one H100.", "the whole cell's rough r²SCAN force constants, by finite differences, in our DFT code, 11 runs (156 atoms): 151 to 187 s each on one H100.", "single points in r²SCAN, HSE06, DD-PBE0, HISS, with the search for lower states, in our DFT code, 6 runs (156 atoms): 40 to 61 s each on one H100."]}